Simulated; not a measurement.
{"series": "Core levels after a step on hydroxylated hexagonal La₂O₃(0001), with 10.0 OH per nm²: first ZrL₄ binds at O–H and loses L as HL; and in this step the grafted group loses L as HL to another O–H", "what_changes": "the ligand L", "about": "These values are gathered from the members' own records, and the series may have further members that aren't given here. A pair of members is compared in the methods that have both. The methods disagree on it if two put it in opposite orders, each by more than any stated margin, and it's otherwise too close to tell if one is within that margin. Signs are counted likewise. A percentage is null where the mean size is within the margin. Agreement between methods doesn't show that they're right.", "quantities": [{"quantity": "Zr 3d5/2 binding energy from the clean face's vacuum level, in eV", "methods_and_checks": ["Plane-wave PAW DFT in VASP 6.6.1, as the difference of total energies with and without a core hole, corrected on a surface for the hole's periodic images. Each functional takes the same structure, which r²SCAN+rVV10 in our DFT code relaxed, mostly from a learned potential's proposal. Each element's binding energies are tied to one measured line, so the functionals' agreement on their size shows little, and it's their changes between members that test them. The runs have a frozen core, and on our test molecules r²SCAN's 2p shifts of Al, Si, P and S were on average 6 to 7% larger than all-electron PySCF's, by up to 0.6 eV, and some metals' were off by as large a share or more. A small shift whose initial- and final-state parts nearly cancel can be off by a larger one. A member with unlike atoms of an element gives the sort that its note names. Unless the quantity names an element, that atom can be of another element from one member to the next, as the one that binds comes first. Outside metals each face has its own zero, its vacuum level, so a change of binding energy between faces includes that of their potentials, and spectra wouldn't show it as it stands. Members can differ in their site and coverage, and their own records have the known errors."], "members": [{"member": "NEtMe", "note": "3d5/2 of Zr in C6H16N2Zr, bonded to 2 N, and to 3 O of the surface; its own record has a doubt; its sort is unchecked against measurements. Its energy was slow to settle, as La₂O₃'s is without a hole too.", "r²SCAN": 183.7, "HSE06": 183.68, "PBEsol": 183.41}, {"member": "NMe₂", "note": "3d5/2 of Zr in C4H12N2Zr, bonded to 2 N, and to 3 O of the surface; its own record has a doubt; its sort is unchecked against measurements. Its energy was slow to settle, as La₂O₃'s is without a hole too.", "r²SCAN": 183.72, "HSE06": 183.71, "PBEsol": 183.43}], "agreement": {"margin": 0.1, "all methods": {"on_each_member's_sign": {"agree": 2, "disagree": 0}, "on_each_pair's_order": {"agree": 0, "disagree": 0, "too_close_to_tell": 1}}, "HSE06 against r²SCAN": {"on_each_member's_sign": {"agree": 2, "disagree": 0}, "on_each_pair's_order": {"agree": 0, "disagree": 0, "too_close_to_tell": 1}, "mean_difference": -0.015, "mean_absolute_difference_as_percent_of_the_mean_size": 0.0, "mean_absolute_difference_in_changes_between_members_as_percent_of_their_mean_size": null}, "PBEsol against r²SCAN": {"on_each_member's_sign": {"agree": 2, "disagree": 0}, "on_each_pair's_order": {"agree": 0, "disagree": 0, "too_close_to_tell": 1}, "mean_difference": -0.29, "mean_absolute_difference_as_percent_of_the_mean_size": 0.2, "mean_absolute_difference_in_changes_between_members_as_percent_of_their_mean_size": null}}}, {"quantity": "N 1s binding energy from the clean face's vacuum level, in eV", "methods_and_checks": ["Plane-wave PAW DFT in VASP 6.6.1, as the difference of total energies with and without a core hole, corrected on a surface for the hole's periodic images. Each functional takes the same structure, which r²SCAN+rVV10 in our DFT code relaxed, mostly from a learned potential's proposal. Each element's binding energies are tied to one measured line, so the functionals' agreement on their size shows little, and it's their changes between members that test them. The runs have a frozen core, and on our test molecules r²SCAN's 2p shifts of Al, Si, P and S were on average 6 to 7% larger than all-electron PySCF's, by up to 0.6 eV, and some metals' were off by as large a share or more. A small shift whose initial- and final-state parts nearly cancel can be off by a larger one. A member with unlike atoms of an element gives the sort that its note names. Unless the quantity names an element, that atom can be of another element from one member to the next, as the one that binds comes first. Outside metals each face has its own zero, its vacuum level, so a change of binding energy between faces includes that of their potentials, and spectra wouldn't show it as it stands. Members can differ in their site and coverage, and their own records have the known errors."], "members": [{"member": "NEtMe", "note": "1s of N in C6H16N2Zr, bonded to 2 C and Zr; its own record has a doubt; its sort is unchecked against measurements. Its energy was slow to settle, as La₂O₃'s is without a hole too.", "r²SCAN": 400.77, "HSE06": 400.82, "PBEsol": 400.93}, {"member": "NMe₂", "note": "1s of N in C4H12N2Zr, bonded to 2 C and Zr; its own record has a doubt; its sort is unchecked against measurements. Its energy was slow to settle, as La₂O₃'s is without a hole too.", "r²SCAN": 400.9, "HSE06": 400.95, "PBEsol": 401.04}], "agreement": {"margin": 0.1, "all methods": {"on_each_member's_sign": {"agree": 2, "disagree": 0}, "on_each_pair's_order": {"agree": 1, "disagree": 0}}, "HSE06 against r²SCAN": {"on_each_member's_sign": {"agree": 2, "disagree": 0}, "on_each_pair's_order": {"agree": 1, "disagree": 0}, "mean_difference": 0.05, "mean_absolute_difference_as_percent_of_the_mean_size": 0.0, "mean_absolute_difference_in_changes_between_members_as_percent_of_their_mean_size": 0.0}, "PBEsol against r²SCAN": {"on_each_member's_sign": {"agree": 2, "disagree": 0}, "on_each_pair's_order": {"agree": 1, "disagree": 0}, "mean_difference": 0.15, "mean_absolute_difference_as_percent_of_the_mean_size": 0.0, "mean_absolute_difference_in_changes_between_members_as_percent_of_their_mean_size": 15.4}}}, {"quantity": "C 1s binding energy from the clean face's vacuum level, in eV", "methods_and_checks": ["Plane-wave PAW DFT in VASP 6.6.1, as the difference of total energies with and without a core hole, corrected on a surface for the hole's periodic images. Each functional takes the same structure, which r²SCAN+rVV10 in our DFT code relaxed, mostly from a learned potential's proposal. Each element's binding energies are tied to one measured line, so the functionals' agreement on their size shows little, and it's their changes between members that test them. The runs have a frozen core, and on our test molecules r²SCAN's 2p shifts of Al, Si, P and S were on average 6 to 7% larger than all-electron PySCF's, by up to 0.6 eV, and some metals' were off by as large a share or more. A small shift whose initial- and final-state parts nearly cancel can be off by a larger one. A member with unlike atoms of an element gives the sort that its note names. Unless the quantity names an element, that atom can be of another element from one member to the next, as the one that binds comes first. Outside metals each face has its own zero, its vacuum level, so a change of binding energy between faces includes that of their potentials, and spectra wouldn't show it as it stands. Members can differ in their site and coverage, and their own records have the known errors."], "members": [{"member": "NEtMe", "note": "1s of C in C6H16N2Zr, bonded to 3 H and N; its own record has a doubt; its sort is unchecked against measurements. Its energy was slow to settle, as La₂O₃'s is without a hole too.", "r²SCAN": 289.03, "HSE06": 289.07, "PBEsol": 288.97}, {"member": "NMe₂", "note": "1s of C in C4H12N2Zr, bonded to 3 H and N; its own record has a doubt; its sort is unchecked against measurements. Its energy was slow to settle, as La₂O₃'s is without a hole too.", "r²SCAN": 289.15, "HSE06": 289.18, "PBEsol": 289.09}], "agreement": {"margin": 0.1, "all methods": {"on_each_member's_sign": {"agree": 2, "disagree": 0}, "on_each_pair's_order": {"agree": 1, "disagree": 0}}, "HSE06 against r²SCAN": {"on_each_member's_sign": {"agree": 2, "disagree": 0}, "on_each_pair's_order": {"agree": 1, "disagree": 0}, "mean_difference": 0.035, "mean_absolute_difference_as_percent_of_the_mean_size": 0.0, "mean_absolute_difference_in_changes_between_members_as_percent_of_their_mean_size": 8.3}, "PBEsol against r²SCAN": {"on_each_member's_sign": {"agree": 2, "disagree": 0}, "on_each_pair's_order": {"agree": 1, "disagree": 0}, "mean_difference": -0.06, "mean_absolute_difference_as_percent_of_the_mean_size": 0.0, "mean_absolute_difference_in_changes_between_members_as_percent_of_their_mean_size": 0.0}}}, {"quantity": "shift from the substrate's own line, of a surface atom that the species has changed, in eV", "methods_and_checks": ["Plane-wave PAW DFT in VASP 6.6.1, as the difference of total energies with and without a core hole, corrected on a surface for the hole's periodic images. Each functional takes the same structure, which r²SCAN+rVV10 in our DFT code relaxed, mostly from a learned potential's proposal. Each element's binding energies are tied to one measured line, so the functionals' agreement on their size shows little, and it's their changes between members that test them. The runs have a frozen core, and on our test molecules r²SCAN's 2p shifts of Al, Si, P and S were on average 6 to 7% larger than all-electron PySCF's, by up to 0.6 eV, and some metals' were off by as large a share or more. A small shift whose initial- and final-state parts nearly cancel can be off by a larger one. A member with unlike atoms of an element gives the sort that its note names. Unless the quantity names an element, that atom can be of another element from one member to the next, as the one that binds comes first. Outside metals each face has its own zero, its vacuum level, so a change of binding energy between faces includes that of their potentials, and spectra wouldn't show it as it stands. Members can differ in their site and coverage, and their own records have the known errors."], "members": [{"member": "NEtMe", "note": "1s of surface O bonded to 2 La, and to Zr of the species; its own record has a doubt; its sort is unchecked against measurements. Its energy was slow to settle, as La₂O₃'s is without a hole too.", "r²SCAN": 0.35, "HSE06": 0.38, "PBEsol": 0.28}, {"member": "NMe₂", "note": "1s of surface O bonded to 2 La, and to Zr of the species; its own record has a doubt; its sort is unchecked against measurements. Its energy was slow to settle, as La₂O₃'s is without a hole too.", "r²SCAN": 0.37, "HSE06": 0.4, "PBEsol": 0.29}], "agreement": {"margin": 0.1, "all methods": {"on_each_member's_sign": {"agree": 2, "disagree": 0}, "on_each_pair's_order": {"agree": 0, "disagree": 0, "too_close_to_tell": 1}}, "HSE06 against r²SCAN": {"on_each_member's_sign": {"agree": 2, "disagree": 0}, "on_each_pair's_order": {"agree": 0, "disagree": 0, "too_close_to_tell": 1}, "mean_difference": 0.03, "mean_absolute_difference_as_percent_of_the_mean_size": 8.3, "mean_absolute_difference_in_changes_between_members_as_percent_of_their_mean_size": null}, "PBEsol against r²SCAN": {"on_each_member's_sign": {"agree": 2, "disagree": 0}, "on_each_pair's_order": {"agree": 0, "disagree": 0, "too_close_to_tell": 1}, "mean_difference": -0.075, "mean_absolute_difference_as_percent_of_the_mean_size": 20.8, "mean_absolute_difference_in_changes_between_members_as_percent_of_their_mean_size": null}}}]}